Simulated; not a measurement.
{"formula": "CdZnSe2", "space_group": "Pmn2_1", "property": "point defect", "of": {"defect": "Mn on Zn's site"}, "method": {"name": "r²SCAN+rVV10 supercell at one k-point, searched from several starting structures in PBEsol, corrected for its size, and set against HSE06's band edges", "program": "VASP 6.6.1, with our DFT code for the band edges and the permittivity, and pydefect 0.10.1 for the correction", "known_error": "Twenty-nine levels of Ti to Cu, nearly all in tetrahedral semiconductors, were 0.2 eV from measured ones on average, but both in gaps of over 3.5 eV were 0.8 too high; formation energies were 0.5 eV off for Schottky and Frenkel pairs, nearly all in halides, and a like calculation of neutral oxygen vacancies was 0.8 eV off."}, "notes": ["Charges from +3 to −1 were calculated, in a supercell of 48 atoms whose images lie 9.9 Å apart. There, at one mean-value k-point, away from Γ, VASP relaxed 27 defect structures with PBEsol, and then, with r²SCAN+rVV10, the best at each charge that the defect held. A relaxation stops, often at its first step in the second functional, once it is predicted to gain under 4 meV more in the first or 8 meV in the second, and that gain is counted. One that runs out of steps may have up to 50 meV left. The size correction (after Kumagai and Oba) uses a static permittivity of 9.4 to 9.8 by axis.", "The remaining notes are on the crystal's structure and ground state.", "The gap in r²SCAN+rVV10 is typically 20 to 30% too narrow, by our tests."], "caution": "Some of these results are doubtful; see the notes after them.", "structure": {"cell": {"a": 4.119, "b": 7.26, "c": 6.751}, "sites": [["Cd", "2a", 0, 0.0935, 0], ["Zn", "2a", 0, 0.4228, 0.4973], ["Se", "2a", 0, 0.1042, 0.6106], ["Se", "2a", 0, 0.4351, 0.1325]], "relaxed_in": "r²SCAN+rVV10", "starting_structure": "a calculated one from the Alexandria database"}, "values": {"host_band_gap_eV": 1.85, "stable_charges": [0], "further_charges_may_be_stable": true, "transition_levels": [], "formation_energy_with_fermi_level_at_valence_band_top_eV": {"+2": 0.74, "+1": 0.28, "0": 0.04}, "formation_energy_with_fermi_level_in_mid_gap_eV": 0.04, "growth_for_these_energies": {"favours_the_defect": "most", "chemical_potentials_from_elements_at_0_K_eV": {"Mn": -1.67, "Zn": -1.46}, "in_equilibrium_with": ["the phases into which the crystal would decompose, in its place", "solid ZnSe from the Materials Project", "solid MnSe from the Materials Project"]}, "unpaired_electrons": {"0": 5}}, "ground_state": {"method": "r²SCAN+rVV10", "program": "our DFT code", "energy_above_hull_meV_per_atom": 17, "magnetic_order": "none"}, "notes_on_the_results": {"notes": ["Aligned by the mean electrostatic potential, HSE06's valence-band top lies 0.29 eV below r²SCAN+rVV10's, and its conduction-band bottom 0.25 eV above r²SCAN+rVV10's, whose gap is 1.31 eV with the supercell's settings. Unless it is said below, a deep level stays put while those edges move, so its depth changes by that edge's shift.", "The defect is neutral at every Fermi level, with no level in the gap. No positive state was found to be stable in the gap (though the crossing (+1/0) lies only 0.25 eV inside the valence band).", "At a charge of 0, with five unpaired electrons and 97% of the atoms' spin on one Mn, it has 4 Se at 2.50 to 2.54 Å, where Zn had 4 Se at 2.44 to 2.48 Å.", "These energies put the crystal 17 meV per atom above its competing phases of other formulas, which is within the functional's error, so it is taken as level with them, which narrows the chemical potentials' range or fixes them.", "Where Mn has a partly filled d or f shell, its levels are less sure, since r²SCAN misplaces such a shell. At a charge of +1 the defect misses being stable only because an empty level with a wide orbital is taken to move with the valence-band top. If that level is really the defect's own, the defect may turn positive in the gap after all.", "With the Fermi level at the valence-band top, the formation energy is 4.71 eV at a charge of −1. By these runs that charge is never stable, and in a larger cell the defect may not keep it.", "Elemental Mn is taken as antiferromagnetic, body-centred cubic δ-Mn. That came out below α-Mn, the real form at room temperature, in the collinear magnetic orders that we calculated.", "At a charge of +2 and +1, where it isn't stable, the last carriers may be the band's own, which only so small a cell holds near the defect. Only the nearest neighbours are listed, so longer bonds may be left out.", "The remaining notes are on the crystal's structure and ground state.", "Another structure of this formula, one built by analogy in space group I-42d, lies 13 meV per atom below the crystal."]}, "run_times": {"this_property": ["Our DFT code, r²SCAN single point, 2 runs (8 atoms): 6 s (54 k-points) and 13 s (180 k-points) on 4 vCPUs (AMD EPYC).", "Our DFT code, r²SCAN single point with band energies, 3 runs (8 atoms): from 7 s (54 k-points, bands at 4 k-points) to 16 s (108 k-points, bands at 4 k-points) on 4 vCPUs (AMD EPYC), summing to 36 s.", "Our DFT code, HSE06 single point (8 atoms, 108 k-points): 83 s on 16 vCPUs (AMD EPYC).", "Our DFT code, r²SCAN DFPT Γ-point phonons, permittivity and Born charges with their ground state (8 atoms, 128 k-points, further k-points of its own for the field's response): 2.5 min on 16 vCPUs (AMD EPYC).", "pydefect, finite-size charge corrections, 29 runs: 2 to 3 s each on 4 vCPUs (AMD EPYC), summing to 59 s.", "Its runs, timed or not, include those on the perfect crystal, and any on an element, but not those behind its hull of competing phases."]}}